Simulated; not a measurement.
{"formula": "CdTe", "space_group": "P6_422", "property": "shifts of the vibrations at Γ with pressure", "method": {"name": "harmonic modes at Γ, from force constants by displacements in r²SCAN+rVV10, in cells with 2% less and more volume, with the shape and atoms relaxed", "program": "The DFT code, with our own scripts for the modes and their slopes", "known_error": "In our tests on 14 insulators without moments, half of 62 measured slopes, all under 10 cm⁻¹ per GPa, were met within 0.4, and nine in ten within 1.1."}, "notes": ["A Grüneisen parameter is −d ln ν/d ln V, and a slope is that times the frequency over the bulk modulus, both at zero pressure and 0 K.", "Under 50 cm⁻¹ neither a Grüneisen parameter nor a slope counts as a value, since a small error in the forces can change them much.", "In our tests, two codes' Grüneisen parameters differed by up to 0.15 for lines above 170 cm⁻¹, and mostly by up to 0.4 for those from 90 to 150, and none under 90 was compared. For a line near 90 cm⁻¹ that pressure softens fast, they were −5.9 and −4.4.", "Polar modes are taken at their transverse frequencies.", "The values leave out spin–orbit coupling.", "The remaining notes are on the crystal's structure and ground state.", "A real form can lie above another if it is made at high pressure or temperature. DFT can also misrank two forms, as r²SCAN puts rutile above anatase, and hcp Co above bcc.", "Without spin–orbit coupling, a narrow gap in r²SCAN+rVV10 of a compound of Sb, Te, Hg or Tl can be too wide as well as too narrow."], "caution": "Some of these results are doubtful; see the notes after them.", "structure": {"cell": {"a": 4.526, "c": 10.426}, "sites": [["Cd", "3c", 0.5, 0, 0], ["Te", "3d", 0.5, 0, 0.5]], "relaxed_in": "r²SCAN+rVV10", "starting_structure": "a calculated one from the Materials Project"}, "values": {"highest_mode_slope_cm-1_per_GPa": 6.9, "highest_mode_gruneisen_parameter": 2.0, "least_gruneisen_parameter_of_modes_from_50_cm-1": 1.4, "modes": [{"frequency_cm-1": 10, "symmetry": "B1", "allowed_in": "neither Raman nor infrared", "gruneisen_parameter": null, "slope_cm-1_per_GPa": null, "kinetic_energy_and_motion": "Cd 78%, Te 22%"}, {"frequency_cm-1": 32, "symmetry": "E1", "allowed_in": "Raman and infrared", "gruneisen_parameter": null, "slope_cm-1_per_GPa": null, "kinetic_energy_and_motion": "Cd 64%, Te 36%"}, {"frequency_cm-1": 35, "symmetry": "B2", "allowed_in": "neither Raman nor infrared", "gruneisen_parameter": null, "slope_cm-1_per_GPa": null, "kinetic_energy_and_motion": "Cd 56%, Te 44%"}, {"frequency_cm-1": 92, "symmetry": "B1", "allowed_in": "neither Raman nor infrared", "gruneisen_parameter": 1.8, "slope_cm-1_per_GPa": 3.5, "kinetic_energy_and_motion": "Te 78%, Cd 22%"}, {"frequency_cm-1": 101, "symmetry": "E2", "allowed_in": "Raman", "gruneisen_parameter": 1.4, "slope_cm-1_per_GPa": 3.0, "kinetic_energy_and_motion": "Te 51%, Cd 49%"}, {"frequency_cm-1": 115, "symmetry": "E1", "allowed_in": "Raman and infrared", "gruneisen_parameter": 1.8, "slope_cm-1_per_GPa": 4.4, "kinetic_energy_and_motion": "Te 75%, Cd 25%"}, {"frequency_cm-1": 132, "symmetry": "A2", "allowed_in": "infrared", "gruneisen_parameter": 2.2, "slope_cm-1_per_GPa": 6.2, "kinetic_energy_and_motion": "Cd 53%, Te 47%; stretches Cd–Te"}, {"frequency_cm-1": 141, "symmetry": "E1", "allowed_in": "Raman and infrared", "gruneisen_parameter": 2.1, "slope_cm-1_per_GPa": 6.1, "kinetic_energy_and_motion": "Cd 64%, Te 36%; stretches Cd–Te"}, {"frequency_cm-1": 152, "symmetry": "E2", "allowed_in": "Raman", "gruneisen_parameter": 1.4, "slope_cm-1_per_GPa": 4.5, "kinetic_energy_and_motion": "Cd 51%, Te 49%; stretches Cd–Te"}, {"frequency_cm-1": 167, "symmetry": "B2", "allowed_in": "neither Raman nor infrared", "gruneisen_parameter": 2.0, "slope_cm-1_per_GPa": 6.9, "kinetic_energy_and_motion": "Te 56%, Cd 44%; stretches Cd–Te"}], "bulk_modulus_GPa": 48, "percent_change_of_axes_for_1_percent_of_volume": {"a": 0.39, "c": 0.21}}, "measured": ["Measured on CdTe (cubic, F-43m): bulk modulus 42.4 GPa (298 K).", "Measured on CdTe (zincblende, F-43m): bulk modulus 42 GPa."], "ground_state": {"method": "r²SCAN+rVV10", "program": "dft", "energy_above_hull_meV_per_atom": 72, "magnetic_order": "none"}, "notes_on_the_results": {"notes": ["The line at 10 cm⁻¹ would turn imaginary within the range of volume, so its slope holds only close to the relaxed crystal.", "The lowest frequency is too near zero to tell whether the crystal would distort, since for such a vibration a real one under 20 cm⁻¹ can't be told from an imaginary one.", "A separate calculation of its harmonic spectrum, by frozen waves, found no imaginary mode at its own wavevectors.", "The remaining notes are on the crystal's structure and ground state.", "The crystal's relaxation began in space group P3_121 with 6 atoms in the primitive cell, and ended within 0.03 Å of the higher symmetry of space group P6_422.", "The crystal lies 72 meV per atom above another structure of this formula, a measured one (COD 9008840) in space group F-43m."]}, "run_times": {"this_property": ["r²SCAN+rVV10 relaxation in a fixed cell, 5 runs (6 atoms, 243 k-points, 1 step): 7 to 10 s each on 16 vCPUs (AMD EPYC), summing to 39 s.", "r²SCAN+rVV10 finite-difference Γ-point phonons with their ground state, 4 runs (6 atoms): from 57 s (243 k-points) to 2.6 min (882 k-points) on 16 vCPUs (AMD EPYC), summing to 8.3 min.", "Together these used 2.4 vCPU-hours."]}}